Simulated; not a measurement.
{"formula": "Cs2KYCl6", "space_group": "P2_1/c", "property": "spin–orbit splittings at the band edges", "method": {"name": "r²SCAN with spin–orbit coupling", "program": "dft", "known_error": "In our tests on 11 semiconductors with no atom heavier than tellurium, r²SCAN's split-off energies were typically 5% under the measured ones (in Carrier and Wei, arXiv:cond-mat/0403409), while its gaps are usually too narrow, and its spin splittings have had only one test against measurement (Sakano et al., arXiv:1205.3005)."}, "notes": ["The bands, and so the gap, were made self-consistent with spin–orbit coupling, with no atom moved.", "The crystal has an inversion, which with time reversal keeps every level twofold, so no band's spins are split.", "Coordinates of k are in the reciprocal axes of the conventional cell.", "The remaining notes are on the crystal's structure and ground state.", "The gap of a halide in r²SCAN+rVV10 is typically 25 to 35% too narrow, by our tests."], "caution": "The crystal's structure or ground state is in some doubt; see the notes after the results.", "values": {"r²SCAN_gap_without_the_coupling_eV": 5.84, "r²SCAN_gap_with_the_coupling_eV": 5.82, "valence_top_at": "zone-boundary point k = (0.5, 0.5, −0.5)", "conduction_bottom_at": "Γ", "valence_spin_splitting_meV": 0, "valence_spin_splitting_coefficient_α_eV_Å": 0, "conduction_spin_splitting_meV": 0, "conduction_spin_splitting_coefficient_α_eV_Å": 0}, "structure": {"cell": {"a": 7.731, "b": 7.849, "c": 13.54, "beta": 124.96}, "sites": [["Cs", "4e", 0.2602, 0.0435, 0.7501], ["K", "2a", 0, 0, 0], ["Y", "2d", 0.5, 0, 0.5], ["Cl", "4e", 0.2096, 0.0063, 0.2665], ["Cl", "4e", 0.2542, 0.6911, 0.0301], ["Cl", "4e", 0.339, 0.2244, 0.0283]], "relaxed_in": "r²SCAN+rVV10", "starting_structure": "a calculated one from the Alexandria database"}, "ground_state": {"method": "r²SCAN+rVV10", "program": "dft", "energy_above_hull_meV_per_atom": 2, "magnetic_order": "none"}, "notes_on_the_results": {"notes": ["Without the coupling, neither edge is a threefold level that lies clear of the other bands, so no split-off energy is given.", "The remaining notes are on the crystal's structure and ground state.", "Learned potentials relaxed some other structures of this formula and put them higher, and DFT didn't calculate them, so one may still be lower."]}, "run_times": {"this_property": ["r²SCAN single point (20 atoms, 18 k-points): 15 s on 4 vCPUs (Intel Xeon).", "r²SCAN single point (20 atoms, 75 k-points): 17 s on 16 vCPUs (Intel Xeon).", "r²SCAN single point with band energies, 2 runs (20 atoms, 18 k-points): 14 s (bands at 30 k-points) and 20 s (bands at 67 k-points) on 16 vCPUs (Intel Xeon).", "r²SCAN+SOC single point with band energies (20 atoms, 18 k-points, with a search for the band edges over many further k-points): 43 s on 16 vCPUs (Intel Xeon).", "Together these used 26 vCPU-minutes."]}}